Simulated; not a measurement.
{"formula": "SnGe3", "space_group": "P-4m2", "property": "electron–phonon coupling and superconductivity", "method": {"name": "An attempt at harmonic phonons and their coupling to the electrons by linear response in PBEsol, with spin–orbit coupling, and then at the isotropic Eliashberg equations, with an assumed μ* of 0.13, the conventional value (arXiv:cond-mat/9604124), which we take at the phonons' root mean square energy", "program": "dft"}, "notes": ["The second relaxation has no spin–orbit coupling.", "It's in PBEsol since the DFT code's linear response in r²SCAN doesn't take spin–orbit coupling.", "The remaining notes are on the crystal's structure and ground state.", "r²SCAN puts grey tin, the reference for Sn, about 0.1 eV per atom too far below white tin, the metal (against the real difference in Mehl et al., arXiv:2010.07168). So a metal's formation energy can be about 0.1 eV too high for each Sn atom, as our fit to measured intermetallics also finds, with a wide scatter. That changes its energy above the hull only where elemental Sn is a competing phase."], "caution": "Some of these results are doubtful; see the notes after them.", "values": {"electron_phonon_coupling_lambda": null, "superconducting_temperature_K": null}, "structure": {"cell": {"a": 4.17, "c": 5.929}, "sites": [["Sn", "1a", 0, 0, 0], ["Ge", "1c", 0.5, 0.5, 0.5], ["Ge", "2g", 0, 0.5, 0.2675]], "relaxed_in": "r²SCAN", "starting_structure": "an ordered model of a disordered alloy, made by putting other elements into a structure from the Materials Project or the Crystallography Open Database and relaxing it with the learned potential PET-OMat"}, "ground_state": {"method": "r²SCAN", "program": "dft", "energy_above_hull_meV_per_atom": 48, "magnetic_order": "none"}, "notes_on_the_results": {"notes": ["No value is given. It is a semimetal or a poor metal, with a plasma energy of 1.3 eV in PBEsol, whose few carriers depend too much on the functional and the mesh.", "The run's numbers follow all the same. They may be far off.", "The DFT code relaxed the crystal again in PBEsol, where its volume is 0.4% smaller. Linear response gave its harmonic phonons and their coupling to the electrons, with spin–orbit coupling, on a mesh that stands for a supercell 12 Å wide. The electrons' smearing of 0.4 eV, with which the phonons were calculated, can hide a weak charge-density wave.", "Coupling: λ = 0.05, with 0.05 states per eV per atom at PBEsol's Fermi level. The phonons that couple have a logarithmic mean of 13.2 meV and a root mean square of 22.0 meV, so λ⟨ω²⟩ = 22 meV². That product goes inversely as the mass of the atoms that move, so it weighs light atoms most, and compares the strength of scattering only between crystals of like masses. The highest phonon is 32.4 meV.", "Phonons under 20.6 meV give half of λ. By wavevector, the 5% of the zone that couples most strongly gives half. The three lowest of the 12 branches give 34%. By the atoms that move, Sn gives 0.01 and Ge gives 0.04.", "Transition: the isotropic Eliashberg equations give none down to 0.1 K with an assumed repulsion of μ* = 0.13, or even 0.10.", "The coupling makes the electrons 1 + λ = 1.05 times as heavy, and with that their heat capacity over the temperature is γ = 0.51 mJ/(mol K²) per formula unit. The bands alone give a plasma energy of E = 1.3 eV and a Fermi speed of v = 0.56 × 10⁶ m/s, in the mean over directions. With no isotropic transition, no gap, penetration depth or coherence length is given.", "With an eighth of the points on the mesh for the Fermi surface, λ comes out 5% lower. The density of states on the mesh for the Fermi surface is 4% above the converged one, so λ is probably about as much too high. The phonons' own mesh wasn't refined. The phonons were calculated directly at only some of the wavevectors that would double the primitive cell, so an instability there could be missed. They are only interpolated at q = (0.5, 0, 0), q = (0.5, 0, 0.5), q = (0.5, 0.5, 0) and q = (0.5, 0.5, 0.5) in the reciprocal axes of the cell that is given.", "The remaining notes are on the crystal's structure and ground state.", "The ground state's bands, in r²SCAN, touch or overlap only slightly, and that functional can close a real gap."], "on_the_method": {"known_error": "In our tests on 11 heavy superconductors it gave 0.4 to 3.4 times the measured transition temperatures, and typically 0.8 times. Those runs had passed the checks that this one failed."}}, "run_times": {"this_property": ["PBEsol single point (4 atoms, 96 k-points): 5 s on 4 vCPUs (AMD EPYC).", "PBEsol relaxation, 2 runs (4 atoms, 5 steps): 10 s (392 k-points) and 29 s (1,936 k-points) on 4 vCPUs (AMD EPYC).", "PBEsol+SOC DFPT electron–phonon coupling with its ground state, Boltzmann resistivity and Eliashberg equations (4 atoms, 486 k-points, 18-point q-mesh, 9,216-point fine k- and q-mesh): 28 min on 60 vCPUs (Intel Xeon).", "Together these used 28 vCPU-hours."]}}